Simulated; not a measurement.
{"formula": "Ba4Mn3TiO12", "space_group": "R-3m", "property": "electric field gradients and quadrupole couplings", "method": {"name": "r²SCAN+U (U = 1.7 eV on Mn and 1.4 eV on Ti)", "program": "dft", "known_error": "In our tests on 74 crystals, none a known magnet or with a U, 83 quadrupole couplings lay typically 10% from the measured ones, but small ones can be far off, and in four salts with nearly degenerate d orbitals Fe's Mössbauer splittings were mostly 1.6 to 3 times too large."}, "notes": ["The gradients are for atoms at rest. Vzz is the tensor's principal value of largest size. A coupling is the size of eQVzz/h, for the isotope's tabulated quadrupole moment Q (Stone, IAEA, INDC(NDS)-0833, 2021). A site's number counts its element's sites in the structure's order.", "The gradients are those of the magnetic state, whose order, uneven filling of the orbitals or slight distortion can give a site a gradient or an asymmetry that the structure's symmetry forbids. Where it makes a site's atoms differ, the largest is given. An NQR line leaves out the hyperfine field of that order, which would split it.", "The remaining notes are on the crystal's structure and ground state.", "In our tests on oxides, the gap in r²SCAN with a U missed measured ones by 0.5 eV on average, and was about as often too wide as too narrow.", "r²SCAN+U can choose the wrong magnetic order, or give one to a crystal that really has none."], "values": {"sites": {"Ba1": {"Vzz_1e21_V_per_m2": 3.82, "asymmetry": 0.0, "isotope": "137Ba", "quadrupole_coupling_size_MHz": 21.8, "highest_NQR_line_MHz": 10.9}, "Ba2": {"Vzz_1e21_V_per_m2": 6.47, "asymmetry": 0.0, "isotope": "137Ba", "quadrupole_coupling_size_MHz": 36.9, "highest_NQR_line_MHz": 18.4}, "Mn1": {"Vzz_1e21_V_per_m2": -2.14, "asymmetry": 0.0, "Vzz_axis": "along c", "isotope": "55Mn", "quadrupole_coupling_size_MHz": 17.1, "highest_NQR_line_MHz": 5.12}, "Mn2": {"Vzz_1e21_V_per_m2": -0.37, "asymmetry": 0.0, "Vzz_axis": "along c", "isotope": "55Mn", "quadrupole_coupling_size_MHz": 2.95, "highest_NQR_line_MHz": 0.884}, "Ti": {"Vzz_1e21_V_per_m2": 1.16, "asymmetry": 0.0, "isotope": "49Ti", "quadrupole_coupling_size_MHz": 6.96, "highest_NQR_line_MHz": 1.49}, "O1": {"Vzz_1e21_V_per_m2": -7.73, "asymmetry": 0.3, "isotope": "17O", "quadrupole_coupling_size_MHz": 4.78, "highest_NQR_line_MHz": 1.41}, "O2": {"Vzz_1e21_V_per_m2": 7.27, "asymmetry": 0.04, "isotope": "17O", "quadrupole_coupling_size_MHz": 4.5, "highest_NQR_line_MHz": 1.35}}}, "structure": {"cell": {"a": 5.667, "c": 27.799}, "sites": [["Ba", "6c", 0, 0, 0.2125], ["Ba", "6c", 0, 0, 0.3729], ["Mn", "3a", 0, 0, 0], ["Mn", "6c", 0, 0, 0.0901], ["Ti", "3b", 0, 0, 0.5], ["O", "18h", 0.1471, 0.8529, 0.956], ["O", "18h", 0.1662, 0.8338, 0.1263]], "relaxed_in": "r²SCAN+U (U = 1.7 eV on Mn and 1.4 eV on Ti)", "starting_structure": "a guess, made by putting other elements into another crystal's structure, and relaxing or resizing it with learned potentials"}, "ground_state": {"method": "r²SCAN+U", "program": "dft", "energy_above_hull_meV_per_atom": 0, "magnetic_order": "antiferromagnetic"}, "notes_on_the_results": {"notes": ["By Löwdin's projections, Mn1's d orbitals hold 5.05 electrons, and dxy + dx²−y² − (dxz + dyz)/2 − dz² is +0.01, with z along the axis of Vzz; Mn2's d orbitals hold 5.01 electrons, and dxy + dx²−y² − (dxz + dyz)/2 − dz² is −0.01, with z along the axis of Vzz. These counts move charge from anions to cations, so they compare only between sites with like neighbours, and to about 0.03 electron. A positive imbalance makes Vzz more positive, but uneven p orbitals, which aren't counted, often outweigh it."]}, "run_times": {"this_property": ["r²SCAN+U single point with electric field gradients (40 atoms, 100 k-points, spin-polarised): 53 s on 16 vCPUs (AMD EPYC).", "r²SCAN+U single point (40 atoms, 100 k-points, spin-polarised): 66 s on 16 vCPUs (AMD EPYC).", "Together these used 32 vCPU-minutes."]}}